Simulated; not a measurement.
{"fragment": "cyclo[CH2CH2CH2CHCH]", "formula": "C5H8", "face": "TaSi₂(10-12)", "about": "Part of a network of reactions for the thermal atomic layer deposition of TaSi2 on itself. The slab was cut from the crystal at rev-vdW-DF2's lattice (a = 4.800, c = 6.586 Å), and is 7.6 Å thick, with its lowest 52% of atoms held and Si outermost. In rev-vdW-DF2 it had the lowest surface energy of 24 endings of 6 low-index faces that aren't polar, each in its smallest cell, at chemical potentials midway between those of the film's equilibria with its two neighbouring solids. In rev-vdW-DF2's tests of this slab with Cl, CO and an adatom, a finer k-mesh than the energies' moved an energy of adsorption by up to 0.009 eV (0.6%), a wider cell (where the site was the same) by 0.01 eV (0.7%), and more held layers by 0.06 eV (3.8%), where the percentages are of those energies' mean size.", "method": "Plane-wave PAW DFT. rev-vdW-DF2 made the structures and vibrations, from starts that learned potentials proposed, and r²SCAN+rVV10, optB88-vdW and RPBE are single points on those structures. optB88-vdW is close kin to rev-vdW-DF2, so their agreement shows little, and RPBE has no dispersion, so it binds large fragments too weakly. A star marks what is adsorbed. Each fragment is alone in its cell on a clean face, where a film that grows is crowded and rough. Energies are electronic, with no zero-point energy unless they say so. The slab is Ta27Si60, with its lowest 45 atoms held, in a cell of 1.53 nm² by 25 Å, with a dipole correction. Its k-mesh is 2×2 shifted for structures and 3×3 shifted for energies, which are extrapolated from a Gaussian smearing of 0.2 eV. Each energy had a search for lower electronic states. rev-vdW-DF2's also tested for a magnet, and the other methods have spin only where it found one. Free molecules and solids were relaxed in rev-vdW-DF2 too, in cells and meshes of their own, and each method has one cutoff for them and the slab. Atoms count as bonded within 1.22 times the sum of their covalent radii plus 0.1 Å, and hollows of different stacking aren't told apart. Wavenumbers are with the slab held still, so by the reduced mass the stretch of a bond to one of its atoms is too low, by up to about half where that atom is much the lighter.", "search": "The learned potential PET-MAD relaxed 64 starts, which were made by docking it at random sites. It then tried 32 changes to the lowest. Another learned potential relaxed 96 more starts. DFT relaxed 5 of the proposed structures.", "known_errors": ["Against 9 binding energies of H, O and small molecules on Ru, Rh and Ir, derived from measurements, the mean absolute error was 0.33 eV (29% of the mean size) in rev-vdW-DF2, 0.49 (43%) in r²SCAN+rVV10, 0.33 (29%) in optB88-vdW and 0.29 (25%) in RPBE. In rev-vdW-DF2, all of them were too strong. RPBE's error is mostly that of NH₃ and two alkanes, which it binds too weakly or not at all. In rev-vdW-DF2, 7 differences between them of over 0.2 eV (0.61 on average) were 25% off, and 100% had the right sign. So rev-vdW-DF2 missed our pass mark (0.2 eV and 25%, with differences under 50% off and 85% right in sign). Trends between faces are barely tested. No measured case had a halogen, a precursor or a large ligand, or was on Mo or a compound.", "A random 75 early fragments were searched again, about three times as hard and from another seed. In rev-vdW-DF2 that found a state over 0.1 eV lower (3% of a mean formation energy) in 6 of them, by at most 0.8 eV. The larger ones among them had had about 50 to 65 starts on PET-MAD, where later ones have 112."], "adsorption_energy_eV": {"reaction": "cyclo[CH2CH2CH2CHCH](g) → cyclo[CH2CH2CH2CHCH]*", "rev-vdW-DF2": -1.04, "r²SCAN+rVV10": -1.24, "optB88-vdW": -1.02, "RPBE": -0.02, "range": "1.22 eV, 147% of their mean size (0.22 eV without RPBE)", "signs": "too near zero to tell"}, "formation_energy_eV": {"reaction": "5 CH4(g) → cyclo[CH2CH2CH2CHCH]* + 6 H2(g)", "rev-vdW-DF2": 3.77, "r²SCAN+rVV10": 4.19, "optB88-vdW": 3.78, "RPBE": 5.35, "range": "1.58 eV, 37% of their mean size (0.42 eV without RPBE)", "signs": "agree"}, "desorption": {"about": "Whole, by detailed balance with an ideal gas, assuming that every collision sticks with no barrier, on 15 sites a nm². It may react sooner. The adsorbate's atoms vibrate harmonically on a rigid slab, with imaginary modes and those under 50 cm⁻¹ raised to that, which understates the entropy of what is loosely bound.", "°C": [200, 300, 400], "rev-vdW-DF2_zero_point_change_on_adsorbing_eV": 0.02, "free_energy_of_adsorption_at_10_Pa_eV": {"rev-vdW-DF2": [0.33, 0.61, 0.89], "r²SCAN+rVV10": [0.13, 0.41, 0.68], "optB88-vdW": [0.35, 0.63, 0.9]}, "log10_rate_constant_per_s": {"rev-vdW-DF2": [7.5, 9.3, 10.6], "r²SCAN+rVV10": [5.3, 7.5, 9.0], "optB88-vdW": [7.7, 9.4, 10.7], "range": [2.4, 1.9, 1.7]}, "unbound_at_this_structure_or_too_weakly_bound_for_a_rate_in": ["RPBE"]}, "in_rev-vdW-DF2": {"bonded": "C to 1 Si; C to 1 Si and 1 Ta; H to 1 Ta", "bonds_to_the_slab_Å": {"C1–Si(s)": [1.95], "C3–Si(s)": [1.92], "C3–Ta(s)": [2.77], "H4–Ta(s)": [2.13]}, "own_bonds_Å": {"C1–C3": 1.55, "C3–H4": 1.15, "C3–C5": 1.55, "C5–C8": 1.56, "C1–C11": 1.53, "C8–C11": 1.55}, "bader_charge_e": -1.23, "bader_charges_e": {"C1": -0.58, "C3": -0.67, "C5": 0.04, "C8": 0.04, "C11": 0.04}, "work_function_eV": {"clean": 4.94, "with_it": 4.48}, "d_band_centre_of_the_bonded_atoms_when_clean_eV": 0.61, "largest_move_of_a_slab_atom_Å": 0.12, "wavenumbers_cm-1": "53 86 125 151 251 258 320 527 637 700 780 844 876 911 929 967 984 1009 1048 1082 1159 1168 1197 1239 1252 1278 1282 1374 1431 1437 1451 2367 2918 2927 2945 2960 2981 2996 3009", "poses_and_their_eV_above_it_on_the_structures_mesh": [["C to 1 Si; C to 1 Si and 1 Ta; H to 1 Ta", 0.0], ["C to 1 Si and 1 Ta; H to 1 Ta; C to 1 Si", 0.03], ["C to 1 Si (×2); H to 1 Ta", 0.03], ["C to 1 Si (×2)", 0.08], ["C to 1 Ta; C to 1 Si", 0.34]], "structure_Å": "C1 0.00 0.00 1.56; H2 0.79 0.72 1.84; C3 -1.26 0.76 1.07; H4 -2.00 -0.07 0.76; C5 -1.94 1.30 2.35; H6 -3.04 1.26 2.26; H7 -1.67 2.35 2.51; C8 -1.40 0.39 3.50; H9 -0.78 0.99 4.18; H10 -2.21 -0.05 4.09; C11 -0.53 -0.69 2.82; H12 -1.15 -1.56 2.53; H13 0.27 -1.06 3.48; Si(s) 0.52 -1.09 0.04; Ta(s) -1.77 -0.61 -1.28; Si(s) -0.88 1.96 -0.39"}, "run_times": ["a search for a fragment's poses with the learned potential PET-MAD (100 atoms): 302 s on 16 vCPUs (AMD EPYC).", "relaxations with a learned potential, and not DFT (100 atoms): 18 s on one shared H100.", "rev-vdW-DF2 relaxation of a slab, 6 runs (87 to 100 atoms): 36 to 920 s each on 16 vCPUs (AMD EPYC, Intel Xeon).", "rev-vdW-DF2 single point on a slab, with a search for lower electronic states, 3 runs (87 to 100 atoms): 24 to 328 s each on 16 vCPUs (AMD EPYC).", "r²SCAN+rVV10 single point on a slab, with a search for lower electronic states, 2 runs (87 to 100 atoms): 135 to 262 s each on 16 vCPUs (AMD EPYC, Intel Xeon).", "optB88-vdW single point on a slab, with a search for lower electronic states, 2 runs (87 to 100 atoms): 43 to 74 s each on 16 vCPUs (AMD EPYC).", "RPBE single point on a slab, with a search for lower electronic states, 2 runs (87 to 100 atoms): 48 to 91 s each on 16 vCPUs (AMD EPYC, Intel Xeon).", "rev-vdW-DF2 force constants of an adsorbate by finite differences in the DFT code, 3 runs (100 atoms): 573 to 1,286 s each on 16 vCPUs (AMD EPYC, Intel Xeon)."]}